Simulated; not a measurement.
{"formula": "MgZrZn10", "space_group": "Pmmm", "property": "optical response and colour of a metal", "method": {"name": "r²SCAN", "program": "dft", "known_error": "In our tests on 21 metals, its reflectance near 633 nm missed the measured one by 4 percentage points in the median, but by 19 to 28 in copper, TiN and AuAl₂, and in an earlier test by 38 in VN."}, "notes": ["The spectrum is that of independent particles, without local fields or spin–orbit coupling. The free electrons' damping isn't calculated, but taken as 0.1 eV. The transitions between bands are smeared by 0.1 eV, and their lifetimes, which would smooth peaks and dips, are left out.", "A reflectance is a flat surface's at normal incidence, and the colour is that of its mirror reflection in daylight. They and ε are means over polarisations. The film is free-standing and has that mean ε, and the sunlight is AM1.5G. The sphere is far smaller than the wavelength, and a value for a range is a mean over photon energy. The dip is the lowest clear local minimum from 390 to 750 nm, and its place is only rough.", "The lowest plasmon is taken as the first energy at which ε₁ rises through zero with an ε₂ under 2, or under 5 if that zero is sharp. The strongest peak of energy loss can lie far higher. Over 8 eV ε₁ often grazes zero, so the plasmon can be many eV wide, and another zero could have counted. Its energy hasn't been tested against measurement."], "structure": {"cell": {"a": 4.148, "b": 5.075, "c": 8.892}, "sites": [["Mg", "1a", 0, 0, 0], ["Zr", "1g", 0, 0.5, 0.5], ["Zn", "1d", 0.5, 0, 0.5], ["Zn", "1f", 0.5, 0.5, 0], ["Zn", "2q", 0, 0, 0.3281], ["Zn", "2r", 0, 0.5, 0.1623], ["Zn", "4v", 0.5, 0.2585, 0.2607]], "relaxed_in": "r²SCAN", "starting_structure": "a calculated one from the Alexandria database"}, "values": {"unscreened_plasma_energy_of_free_electrons_eV": 4.33, "least_unscreened_plasma_energy_over_polarisations_eV": 3.45, "polarisation_of_plasmon_and_onset": "along a", "lowest_plasmon_eV": 13.03, "interband_onset_eV": null, "reflectance_percent": {"450 nm": 60, "550 nm": 57, "633 nm": 58, "650 nm": 58}, "permittivity_at_633_nm": {"ε1": 2.1, "ε2": 28}, "dip_in_reflectance": {"wavelength_nm": 540, "reflectance_percent": 57}, "interband_ε2": {"0.5 eV": 46, "0.75 eV": 47, "1 eV": 40, "1.25 eV": 33, "1.5 eV": 32, "2 eV": 28, "3 eV": 27, "5 eV": 4.9}, "colour_CIELAB": {"L*": 80, "a*": 2, "b*": -2, "C*": 3}, "sunlight_absorbed_by_an_opaque_piece_percent": 39, "daylight_through_a_10_nm_film_percent": 16, "width_of_hyperbolic_range_eV": 0.0, "absorption_of_a_small_sphere_in_water_um2_per_um3": {"400 to 700 nm": 9.4, "700 to 1350 nm": 4.1}, "mean_interband_ε2_from_800_to_2500_nm": 39}, "ground_state": {"method": "r²SCAN", "program": "dft", "energy_above_hull_meV_per_atom": 55, "magnetic_order": "none"}, "notes_on_the_results": {"notes": ["The free electrons' plasma energy is 4.33 eV (4.9 along a, 3.5 along b and 4.6 along c). The plasmon is given for light polarised along a, where the crystal conducts best. That polarisation's ε₁ first rises through zero at 1.42 eV, but with an ε₂ of 28 that is too damped to count as a plasmon. The lowest zero that is sharp, or has little loss, is the plasmon at 13.03 eV.", "For light polarised along a, the ε₂ of the transitions between bands is already over 1 at 0.3 eV, the lowest energy that is looked at, so no onset is given. A clear window, in which it stays under 1 just above the plasmon, is looked for only where the plasmon lies under 5 eV.", "At 633 nm, depending on the polarisation, it reflects 54% along a, 60% along b and 60% along c, a contrast of 6 points.", "The absorption of a small sphere of it in water has no strong, clear peak between 0.5 and 5 eV, but rises to 54 μm² per μm³ by 5 eV. The sphere's plasmon needs ε₁ near −3.5 and a small ε₂.", "From 0.48 eV to 1.41 eV, ε₁ is negative for one polarisation and positive for another, and that is the widest of several such stretches. But to count as hyperbolic it has to be larger in size than ε₂ in both, and no such range is 0.05 eV wide. Within that stretch it comes nearest at 0.87 eV, where ε is −16 + 42i along a, 16 + 44i along b and −3.7 + 52i along c."]}, "run_times": {"this_property": ["r²SCAN single point with independent-particle optics (12 atoms, 336 k-points, 168-point k-mesh for the optics, 135 bands, k·p interpolation between the k-points): 1.9 min on 4 vCPUs (AMD EPYC)."]}}